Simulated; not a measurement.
{"formula": "RbLiSeO4", "space_group": "P6_3", "property": "refractive index and optical absorption", "method": {"name": "r²SCAN by independent particles, moved to HSE06's gap, without excitons, local fields, phonons or spin–orbit coupling", "program": "dft", "known_error": "In our tests on 54 crystals with direct gaps over 1.2 eV, it missed the refractive index measured below the gap by 3% on average, while Abbe numbers were about a quarter too high, and absorption near the edge was often only half the measured."}, "notes": ["The onsets share the error of HSE06's gap. In our tests on 19 crystals other than halides to which it gave over 6 eV, HSE06 missed the measured gap, mostly an edge of absorption, by 0.65 eV on average, and was usually too narrow.", "Coordinates of k are in the reciprocal axes of the conventional cell.", "The remaining notes are on the crystal's structure and ground state.", "The gap in r²SCAN is typically 20 to 30% too narrow, by our tests."], "values": {"refractive_index_at_long_wavelengths": 1.57, "electronic_permittivity": 2.48, "refractive_index_at_589_nm": 1.59, "refractive_index_at_589_nm_by_polarisation": {"across c": 1.59, "along c": 1.58}, "birefringence_at_long_wavelengths": 0.006, "birefringence_at_589_nm": 0.006, "abbe_number": 60, "onset_of_direct_absorption_at_1_per_μm_eV": 6.98, "onset_above_band_gap_eV": 0.86, "onset_of_direct_absorption_at_10_per_μm_eV": 7.29, "direct_absorption_at_589_nm_per_μm": 0, "efficiency_of_an_ideal_solar_cell_0.5_μm_thick_by_direct_absorption_percent": 0.0}, "structure": {"cell": {"a": 5.376, "c": 9.244}, "sites": [["Rb", "2a", 0, 0, 0], ["Li", "2b", "1/3", "2/3", 0.1824], ["Se", "2b", "1/3", "2/3", 0.7949], ["O", "2b", "1/3", "2/3", 0.9727], ["O", "6c", 0.0366, 0.384, 0.7382]], "relaxed_in": "r²SCAN", "starting_structure": "a calculated one from the Open Quantum Materials Database"}, "ground_state": {"method": "r²SCAN", "program": "dft", "energy_above_hull_meV_per_atom": 0, "magnetic_order": "none"}, "notes_on_the_results": {"notes": ["Every transition is moved up by 1.27 eV, which makes the least direct gap 6.19 eV, as in HSE06. The band gap in HSE06 is 6.12 eV, and without phonons nothing is absorbed between the two.", "The transition across r²SCAN's least direct gap, at a point near k = (0, 0, 0.07), is forbidden or nearly so: its Kane energy 2|p|²/m is under 0.01 eV. The first transition at that point whose mean Kane energy is 1 eV or more lies 0.98 eV higher.", "Direct absorption that is under 1 per μm, but can still matter in a thick piece, begins at the least direct gap of 6.19 eV.", "The polarisations' onsets lie close together: their spread, from where one reaches 1 per μm to where all do, is 0.01 eV.", "Up to 13 eV, the mean ε₂, smoothed by 0.1 eV, has peaks of 3.1 at 8.6 eV, 3.2 at 10.4 eV and 3.3 at 12.2 eV."]}, "run_times": {"this_property": ["HSE06 single point with band energies (14 atoms, 32 k-points, bands at 4 k-points): 19 s on 16 vCPUs (Intel Xeon).", "r²SCAN single point with independent-particle optics (14 atoms, 81 k-points, 100 bands, k·p interpolation between the k-points): 52 s on 4 vCPUs (Intel Xeon).", "r²SCAN single point with independent-particle optics (14 atoms, 81 k-points, 1 k-point for the optics, 30 empty bands): 43 s on 4 vCPUs (Intel Xeon).", "Together these used 11 vCPU-minutes."]}}